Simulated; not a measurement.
{"formula": "CaPtO3", "space_group": "Cmcm", "property": "relaxed structure and ground state", "method": {"name": "LDA", "program": "dft", "in_general": "The crystal is relaxed with density functional theory in a plane-wave PAW code, using LDA, the local density approximation, with spin. DFT starts from a learned potential's guess (PET-MAD or PET-OMat) where that lies near the starting structure, and from the starting structure too where the guess goes far. A few collinear magnetic orders are tried wherever a moment survives, and the relaxation keeps the starting symmetry unless such an order lowers it. All this is at 0 K, for perfectly ordered crystals, without zero-point energy, spin–orbit coupling, a Hubbard U or long-range dispersion forces.", "caveats": ["Its PAW files were made for PBE, and in tests two programs' LDA formation energies typically differed by 0.01 eV per atom, and by 0.02 in oxides."]}, "values": {"volume_Å3_per_atom": 10.92, "density_g_per_cm3": 8.61, "formation_energy_eV_per_atom": -1.959, "band_gap_eV": 1.25, "least_direct_gap_eV": 1.36, "magnetic_order": "none"}, "structure": {"cell": {"a": 3.11, "b": 9.697, "c": 7.241}, "sites": [["Ca", "4c", 0, 0.248, 0.25], ["Pt", "4a", 0, 0, 0], ["O", "4c", 0, 0.9153, 0.25], ["O", "8f", 0, 0.3711, 0.5467]], "relaxed_in": "LDA", "starting_structure": "a measured one from the Crystallography Open Database", "before_relaxation": {"space_group": "Cmcm", "cell": {"a": 3.126, "b": 9.92, "c": 7.351}, "sites": [["Ca", "4c", 0, 0.25, 0.25], ["Pt", "4a", 0, 0, 0], ["O", "4c", 0, 0.9253, 0.25], ["O", "8f", 0, 0.377, 0.5451]]}}, "measured": ["Measured at an unlisted temperature: a = 3.126 Å, b = 9.920 Å and c = 7.351 Å (Ohgushi et al., Physics and Chemistry of Minerals, 2008; COD 9010961). That crystal was made under high pressure. The relaxed volume is 4.2% smaller. In the measured cell, the relaxed fractional coordinates put every atom within 0.10 Å of its measured place."], "notes_on_the_results": {"notes": ["Relaxed CaPtO₃: space group Cmcm, 10 atoms in the primitive cell, 10.92 Å³ per atom, 8.61 g/cm³", "Neighbours: Ca has 8 O (2 at 2.25, 4 at 2.43 and 2 at 2.46 Å) [1 more O at 3.23 Å]. Pt has 6 O (2 at 1.99 and 4 at 2.02 Å) [PtO₆ octahedron, angles 80 to 100°]. O1 has 2 Pt at 1.99 Å (131° apart) and 2 Ca at 2.25 Å. O2 has 2 Pt at 2.02 Å (100° apart) and 3 Ca (2 at 2.43 and 1 at 2.46 Å). The shortest Ca–Pt distance is 3.01 Å, Ca–Ca 3.11 Å and Pt–Pt 3.11 Å.", "Formation energy: −1.959 eV per atom, from fcc Ca (space group Fm-3m), fcc Pt (space group Fm-3m) and O₂ molecules.", "Magnetism: no moments survive from a start with parallel spins.", "Band gap (LDA): 1.25 eV, indirect, from a point near k = (0.45, 1, 0) to a point near k = (0.34, 1, 0.31). The least direct gap is 1.36 eV, at a point near k = (0.37, 1, 0). Here k is in the reciprocal axes of the conventional cell."]}, "run_times": {"this_calculation": ["LDA single point, 2 runs (10 atoms): 5 s (96 k-points, spin-polarised) and 6 s (400 k-points) on 4 vCPUs (AMD EPYC).", "LDA relaxation (10 atoms, 96 k-points, 6 steps): 6 s on 4 vCPUs (AMD EPYC).", "LDA single point with band energies, 3 runs (10 atoms, 96 k-points): from 4 s (bands at 24 k-points) to 6 s (bands at 101 k-points) on 4 vCPUs (AMD EPYC), summing to 14 s.", "Together these used 2.1 vCPU-minutes."]}}